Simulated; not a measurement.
{"formula": "Lu2Co(SO4)2(TeO3)2", "space_group": "P-1", "property": "orbital make-up of the electronic states", "method": {"name": "r²SCAN+U (U = 2.3 eV on Co), with Löwdin's projections of the states", "program": "our DFT code", "known_error": "In our tests on eleven compounds of Cr to Ni, VASP's U, which acts on other orbitals than our DFT code's, gave the d states 1 to 9 points more of the valence edge, in one made the lowest empty state another band's, and moved the d states' centre up by up to 0.4 eV and the anion's p down by up to 0.6 in the five where those were compared, while another choice of orbitals often changes a share by 10 to 60% of itself."}, "notes": ["Our DFT code projects the states on free atoms' orbitals, made orthogonal by Löwdin's method, and our own script averages over energy, so counts and shares are approximate.", "A shell's centre is the mean energy of the middle 80% of its filled states, over all its element's atoms, and its marks are the means around their 10% and 90% points. Its count includes its share of the bonds, so a formally empty shell has one too.", "What a shell has below the lowest energy that is counted, as in the 2s bands of N, O and F, is left out, so its count can be short.", "Energies are from the valence-band top, and states are counted down to −12 eV, or −17 for Te 5s. A shell may have gaps between its marks, so its centre is a mean and needn't be a level. Weight in a distant band can pull a mark far out, and the centre too.", "The U lowers the filled states of the shell that it acts on and raises the empty ones, so these figures depend on its size.", "The shares of the highest filled and the lowest empty state are means over any states that are degenerate with them. Those within 0.3 eV can differ, since a flatter band nearby can outweigh that state.", "The rest of the states lies in shells that aren't named, such as most elements' outer s, or in no orbital, as between the atoms. Most metals' empty p shells aren't projected on, so their neighbours' counts and shares take in part of that weight.", "The d shell of Lu is wide enough to take in part of the neighbours' states, so its weight in the filled states can be too high.", "r²SCAN puts Lu's filled 4f levels too high, so their centre is too shallow.", "These states are calculated without spin–orbit coupling, which would split Lu 4f and Te 5p.", "The remaining notes are on the crystal's structure and ground state.", "In our tests on oxides, the gap in r²SCAN with a U missed measured ones by 0.5 eV on average, and was about as often too wide as too narrow.", "r²SCAN+U can choose the wrong magnetic order, or give one to a crystal that really has none."], "caution": "The crystal's structure or ground state is in some doubt; see the notes after the results.", "values": {"filled_shells": {"Lu 5d": {"electrons_per_atom": 1.1, "centre_eV": -4.29, "lower_mark_eV": -8.2, "upper_mark_eV": -1.7}, "Lu 4f": {"electrons_per_atom": 14.0, "centre_eV": -2.6, "lower_mark_eV": -3.0, "upper_mark_eV": -2.2}, "Co 3d": {"electrons_per_atom": 7.2, "centre_eV": -2.29, "lower_mark_eV": -5.1, "upper_mark_eV": -0.2}, "Te 5s": {"electrons_per_atom": 1.3, "centre_eV": -8.52, "lower_mark_eV": -10.2, "upper_mark_eV": -1.8}, "Te 5p": {"electrons_per_atom": 1.9, "centre_eV": -4.53, "lower_mark_eV": -6.1, "upper_mark_eV": -1.6}, "S 3p": {"electrons_per_atom": 1.2, "centre_eV": -7.04, "lower_mark_eV": -7.5, "upper_mark_eV": -4.4}, "O 2p": {"electrons_per_atom": 4.9, "centre_eV": -3.42, "lower_mark_eV": -7.3, "upper_mark_eV": -1.2}}, "shares_within_0.3_eV_of_the_valence_band_top_percent": {"Co 3d": 62, "O 2p": 33, "Te 5p": 1, "Lu 5d": 1, "the rest": 2}, "shares_within_0.3_eV_of_the_conduction_band_bottom_percent": {"Co 3d": 87, "Te 5p": 6, "O 2p": 3, "Lu 5d": 1, "the rest": 3}, "shares_of_the_highest_filled_state_percent": {"Co 3d": 69, "O 2p": 28, "Te 5p": 1, "the rest": 1}, "shares_of_the_lowest_empty_state_percent": {"Co 3d": 77, "Te 5p": 15, "O 2p": 3, "Lu 5d": 1, "the rest": 4}, "other_spins_edge_below_the_valence_band_top_eV": 0.13, "other_spins_edge_above_the_conduction_band_bottom_eV": 0.33, "top_and_bottom_have_opposite_spins": false}, "structure": {"cell": {"a": 5.41, "b": 8.063, "c": 8.006, "alpha": 112.52, "beta": 107, "gamma": 96.84}, "sites": [["Lu", "2i", 0.3363, 0.2677, 0.4703], ["Co", "1a", 0, 0, 0], ["Te", "2i", 0.3684, 0.7317, 0.8492], ["S", "2i", 0.0865, 0.7853, 0.2765], ["O", "2i", 0.037, 0.2179, 0.9159], ["O", "2i", 0.052, 0.7984, 0.7609], ["O", "2i", 0.1227, 0.3115, 0.6833], ["O", "2i", 0.2075, 0.9775, 0.4299], ["O", "2i", 0.2997, 0.6856, 0.2745], ["O", "2i", 0.3697, 0.5707, 0.6063], ["O", "2i", 0.4014, 0.083, 0.166]], "relaxed_in": "r²SCAN+U (U = 2.3 eV on Co)", "starting_structure": "a calculated one from the Materials Project"}, "ground_state": {"method": "r²SCAN+U", "program": "our DFT code", "energy_above_hull_meV_per_atom": 0, "magnetic_order": "ferromagnetic", "kind_of_order_is_decided_in_this_method": false}, "notes_on_the_results": {"notes": ["The remaining notes are on the crystal's structure and ground state.", "The magnetic order is undecided, since the lowest states are too close to rank with confidence.", "The gap depends on the order: in r²SCAN+U and on the same k-points, another state, with opposed spins and no net moment, has a gap that is 0.11 eV wider.", "The electrons with a U may settle in several states, and this is the lowest that a search found in this cell."]}, "run_times": {"this_property": ["Our DFT code, r²SCAN+U single point with density of states (21 atoms, 80 k-points, 704-point k-mesh for the density of states, spin-polarised): 7.9 min on 16 vCPUs (AMD EPYC)."]}}